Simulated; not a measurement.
{"formula": "Ta2NbSe4S2", "space_group": "P3m1", "property": "magnetic ground state among collinear orders", "method": {"name": "r²SCAN+rVV10", "program": "dft", "known_error": "On metals with no moment on V to Ni or in an f shell in our tests, it told rightly whether a magnet has a net moment or is an antiferromagnet in 4 of 7, gave moments to 7 of 18 that have no magnetic order, and made weak magnets' moments several times too large. Its competing phases and elements may have used any of our builds. Put on one zero, their energies agreed within 0.13 meV per atom in nine of ten, but about one magnetic run in fifty ended in another state."}, "notes": ["The moments are spins alone, and a site's is that within a sphere whose radius is about 0.4 of its atom's shortest bond.", "A label such as Ta1 counts that element's sites, in the structure's order.", "The values with spin–orbit coupling rest on a further run, with no atom moved and the spins started along c. All the others leave it out.", "The magnetic orders were compared without spin–orbit coupling, which is strong on Ta, and can change which is lowest.", "r²SCAN+rVV10 can give a metal moments that are too large, or that the real one lacks, and can choose the wrong order."], "caution": "Some of these results are doubtful; see the notes after them.", "structure": {"cell": {"a": 3.417, "c": 19.643}, "sites": [["Ta", "1a", 0, 0, 0], ["Ta", "1b", "1/3", "2/3", 0.3333], ["Nb", "1a", 0, 0, 0.6542], ["Se", "1a", 0, 0, 0.2477], ["Se", "1a", 0, 0, 0.4186], ["Se", "1b", "1/3", "2/3", 0.0856], ["Se", "1b", "1/3", "2/3", 0.9147], ["S", "1b", "1/3", "2/3", 0.576], ["S", "1b", "1/3", "2/3", 0.7322]], "relaxed_in": "r²SCAN+rVV10", "starting_structure": "a calculated one from the Alexandria database"}, "values": {"magnetic_order": "ferromagnetic", "kind_of_order_is_decided_in_this_method": false, "net_moment_μB_per_formula_unit": 2.31, "magnetisation_T": 0.14, "site_moments_μB": {"Ta1": 0.39, "Ta2": 0.4, "Nb": 0.41}, "spin_polarisation_at_fermi_level_percent": -44, "with_spin_orbit": {"sizes_of_spin_moments_μB": {"Ta": 0.35, "Nb": 0.42}, "net_spin_moment_μB_per_formula_unit": 2.15}, "without_it_on_the_same_k_points": {"sizes_of_spin_moments_μB": {"Ta": 0.4, "Nb": 0.41}, "net_spin_moment_μB_per_formula_unit": 2.33}, "list_of_orders": [{"order": "parallel spins", "energy_meV_per_magnetic_atom": 0}, {"order": "spins opposed in none of the Nb–Ta2 pairs at 6.61 Å, none of the Nb–Ta1 pairs at 6.79 Å and all of the Ta1–Ta2 pairs at 6.84 Å", "energy_meV_per_magnetic_atom": 1.1}, {"order": "spins opposed in none of the Nb–Ta2 pairs at 6.61 Å, all of the Nb–Ta1 pairs at 6.79 Å and none of the Ta1–Ta2 pairs at 6.84 Å", "energy_meV_per_magnetic_atom": 1.7}, {"order": "Nb opposed to Ta (spins opposed in all of the Nb–Ta2 pairs at 6.61 Å, all of the Nb–Ta1 pairs at 6.79 Å and none of the Ta1–Ta2 pairs at 6.84 Å)", "energy_meV_per_magnetic_atom": 2.8}]}, "ground_state": {"method": "r²SCAN+rVV10", "program": "dft", "energy_above_hull_meV_per_atom": 37}, "notes_on_the_results": {"notes": ["By their coarse meshes of k-points, the list's energies can be several meV off.", "The polarisation is averaged over about 0.1 eV, and is negative since it favours the minority spin.", "The magnetic order is undecided, since the lowest states are too close to rank with confidence. One of them has opposed spins and no net moment, and the values are for another.", "This is the lowest state found from 23 collinear starts. The list's distances and energies, per Ta or Nb atom, are from rougher runs with fewer k-points, on the structure relaxed from parallel spins. With the two compared states relaxed and with the full k-points, the best other state (spins opposed in none of the Nb–Ta2 pairs at 6.61 Å, all of Nb–Ta1 at 6.79 Å and none of Ta1–Ta2 at 6.84 Å) lies 1.4 meV per Ta or Nb atom higher. The list leaves out further states, from +1.7 up.", "It isn't a half-metal: the minority spin has a gap of 0.25 eV, but the Fermi level lies 0.24 eV above it."]}}